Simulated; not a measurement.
{"formula": "Fe2Pt3Cu", "space_group": "P4/mmm", "property": "orbital make-up of the electronic states", "method": {"name": "r²SCAN, with Löwdin's projections of the states", "program": "our DFT code", "known_error": "In our tests on 61 crystals, our DFT code and VASP agreed within 0.05 eV on a centre and 1 point on a share nine times in ten, but another choice of orbitals often changes a share by 10 to 60% of itself, and typically moves a centre by 0.1 eV, or by 0.3 for an early metal's d and 0.7 for a metal's p."}, "notes": ["Our DFT code projects the states on free atoms' orbitals, made orthogonal by Löwdin's method, and our own script averages over energy, so counts and shares are approximate.", "A shell's centre is the mean energy of the middle 80% of its filled states, over all its element's atoms, and its marks are the means around their 10% and 90% points. Its count includes its share of the bonds, so a formally empty shell has one too.", "Energies are from the Fermi level, and states are counted down to −12 eV. A shell may have gaps between its marks, so its centre is a mean and needn't be a level. Weight in a distant band can pull a mark far out, and the centre too.", "Densities of states are of both spins, and are converged to about 5%, except beside narrow peaks and in dips. Those at the Fermi level are averaged over about 0.1 eV, so beside a steep edge they take in its tail.", "The rest of the states lies in shells that aren't named, such as most elements' outer s, or in no orbital, as between the atoms. Most metals' empty p shells aren't projected on, so their neighbours' counts and shares take in part of that weight.", "These states are calculated without spin–orbit coupling, which would split Pt 5d.", "The remaining notes are on the crystal's structure and ground state.", "r²SCAN puts the magnetic metals Cr, Fe and Co too low in energy beside many of their compounds, so one that has been made can seem unstable, most of all where that element is among its competing phases.", "r²SCAN can give a metal moments that are too large, or that the real one lacks, and can choose the wrong order."], "structure": {"cell": {"a": 2.749, "c": 10.928}, "sites": [["Fe", "2g", 0, 0, 0.1696], ["Pt", "1c", 0.5, 0.5, 0], ["Pt", "2h", 0.5, 0.5, 0.3343], ["Cu", "1b", 0, 0, 0.5]], "relaxed_in": "r²SCAN", "starting_structure": "a calculated one from the Alexandria database"}, "values": {"filled_shells": {"Fe 3d": {"electrons_per_atom": 6.5, "centre_eV": -3.38, "lower_mark_eV": -5.6, "upper_mark_eV": -0.7}, "Pt 5d": {"electrons_per_atom": 9.1, "centre_eV": -3.58, "lower_mark_eV": -5.9, "upper_mark_eV": -1.1}, "Cu 3d": {"electrons_per_atom": 9.7, "centre_eV": -2.38, "lower_mark_eV": -4.3, "upper_mark_eV": -1.0}}, "states_at_the_fermi_level_per_eV_per_atom": 0.6, "mean_states_per_eV_per_atom_in_ranges_from_the_fermi_level": {"−1.5 to 0 eV": 1.06, "−0.3 to 0 eV": 0.71, "0 to 0.3 eV": 0.52, "0 to 1.5 eV": 0.65}, "shares_at_the_fermi_level_percent": {"Fe 3d": 49, "Pt 5d": 26, "Cu 3d": 6, "the rest": 19}, "states_at_the_fermi_level_per_eV_per_atom_of_its_element": {"Fe 3d": 0.88, "Pt 5d": 0.31, "Cu 3d": 0.2}}, "ground_state": {"method": "r²SCAN", "program": "our DFT code", "energy_above_hull_meV_per_atom": 30, "magnetic_order": "ferromagnetic"}, "notes_on_the_results": {"notes": ["Within 1.5 eV of the Fermi level the density of states, per eV and atom and averaged over about 0.1 eV, is highest (1.51) at the lower end of that range. Within 1.5 eV of the Fermi level it is lowest (0.38) at +0.55 eV."]}, "run_times": {"this_property": ["Our DFT code, r²SCAN single point with density of states (6 atoms, 676 k-points, 3,456-point k-mesh for the density of states, spin-polarised): 31 s on 16 vCPUs (AMD EPYC)."]}}